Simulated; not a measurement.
{"material": "amorphous Si₀.₈Al₀.₂O₁.₆₃N₀.₁₈ on GaN", "family": "amorphous insulators on GaN and silicon carbide", "design": {"channel": "GaN", "host": "Si", "guest": "Al", "share": 0.2, "nitrogen": 0.1}, "what": "one periodic stack of amorphous Si₀.₈Al₀.₂O₁.₆₃N₀.₁₈ and GaN(0001), with two interfaces", "formula": "Al9Ga120H18N129O81Si36", "method": "Quenched from the melt with the learned potential PET-MAD, and partly relaxed in r²SCAN with the channel's inner planes held. The barriers use this stack's line-up, HSE06 edges for the channel, and dielectric-dependent PBE0 edges for the vibrating glass. The channel is two mirrored halves, whose backs are capped with hydrogen and face each other across a gap.", "check_against_measurements": {"summary": "Barriers for holes were compared with 18 photoemission values from three groups, mostly of simple oxides on GaN. A change of insulator within one group's values was 0.63 eV off, against 1.03 eV for predicting no change, but among the metal oxides alone it was hardly better than predicting no change. Barriers for electrons failed the same check (1.6 eV off, no better than no change), and oxynitrides, the interface's own dipole and the other properties are unchecked.", "properties": {"barrier for holes": {"bar": "missed, with an error in a change of 0.63 eV, where 0.5 was allowed and predicting no change gives 1.03", "least_change_taken_as_resolved": "0.65 eV"}}, "failed": {"barrier for electrons": "an error in a change of 1.63 eV, against a bar of 0.50 and 1.60 for predicting no change"}}, "known_limit": "Against 12 measured cases on GaN and SiC, ten of this method's conduction edges were within about 0.8 eV, as often high as low. MgO's was about 3 eV too low, and that of an oxide of Al and Ti 1.5 eV too high. So a change in the barrier for electrons between insulators was no better than predicting none.", "caveats": ["By our own rule, a cell is partly crystallised if its cations' strongest Bragg peak is over half a perfect crystal's. Glassy ones have 0.15 to 0.4 of it, and some lie between.", "The hybrid's gaps of these glasses can miss those of real films by about 2 eV either way. Silica's is 9.9 eV against a measured 8.9 (Afanas'ev and Stesmans, 2000), and MgO's barriers on GaN are 2.3 eV for holes and 0.1 for electrons, against a measured 1.2 and 2.8 (Supardan and colleagues, 2019)."], "against_photoemission": "This very pair wasn't compared. In the check's SiO₂ on GaN, the barrier for holes is within 0.1 eV of the median of 2 series of measurements (whose values span 1.2 eV). Nitrogen moves the valence edge, and this design may miss by another amount.", "quench_ps": 13.8, "partly_crystallised": false, "strongest_bragg_peak_of_the_cations": 0.188, "barriers_ev": {"electrons": 4.128, "holes": 0.943}, "r2scan_gap_at_one_k_point_ev": 0.323, "largest_force_left_ev_angstrom": 0.041, "structure_from_learned_potential": {"lattice_angstrom": [[9.567, 5.524, 0.0], [-9.567, 5.524, 0.0], [0.0, 0.0, 48.054]], "sites_fractional": [["Ga", 0.9998, 0.4939, 0.5762], ["Ga", 0.1556, 0.8187, 0.5835], ["Ga", 0.9886, 0.9863, 0.5841], ["Ga", 0.162, 0.3223, 0.5856], ["Ga", 0.3304, 0.6593, 0.5836], ["Ga", 0.338, 0.1633, 0.5835], ["Ga", 0.492, 0.4963, 0.5817], ["Ga", 0.6649, 0.8303, 0.5844], ["Ga", 0.4859, 0.9893, 0.5843], ["Ga", 0.6548, 0.3362, 0.5851], ["Ga", 0.8138, 0.6414, 0.5824], ["Ga", 0.8223, 0.1654, 0.588], ["N", 0.1657, 0.6597, 0.5686], ["N", 0.3217, 0.9883, 0.5706], ["N", 0.1633, 0.1553, 0.5725], ["N", 0.3194, 0.4894, 0.5696], ["N", 0.4974, 0.8319, 0.5704], ["N", 0.4943, 0.3329, 0.5687], ["N", 0.6618, 0.6613, 0.5689], ["N", 0.8289, 0.0019, 0.5712], ["N", 0.6547, 0.164, 0.5738], ["N", 0.8321, 0.4884, 0.568], ["N", 0.9864, 0.817, 0.5721], ["N", 0.9956, 0.3236, 0.5716], ["Ga", 0.1685, 0.6672, 0.5284], ["Ga", 0.3324, 0.9988, 0.5298], ["Ga", 0.1668, 0.1654, 0.5306], ["Ga", 0.3311, 0.4986, 0.5296], ["Ga", 0.5003, 0.8335, 0.5299], ["Ga", 0.4998, 0.3338, 0.529], ["Ga", 0.666, 0.6665, 0.5292], ["Ga", 0.8321, 0.0003, 0.5306], ["Ga", 0.6657, 0.1667, 0.5311], ["Ga", 0.8322, 0.4989, 0.528], ["Ga", 0.9982, 0.8313, 0.5303], ["Ga", 0.9997, 0.3297, 0.5297], ["N", 0.0, 0.5, 0.5165], ["N", 0.1667, 0.8333, 0.5165], ["N", 0.0, 0.0, 0.5165], ["N", 0.1667, 0.3333, 0.5165], ["N", 0.3333, 0.6667, 0.5165], ["N", 0.3333, 0.1667, 0.5165], ["N", 0.5, 0.5, 0.5165], ["N", 0.6667, 0.8333, 0.5165], ["N", 0.5, 0.0, 0.5165], ["N", 0.6667, 0.3333, 0.5165], ["N", 0.8333, 0.6667, 0.5165], ["N", 0.8333, 0.1667, 0.5165], ["Ga", 0.0, 0.5, 0.4758], ["Ga", 0.1667, 0.8333, 0.4758], ["Ga", 0.0, 0.0, 0.4758], ["Ga", 0.1667, 0.3333, 0.4758], ["Ga", 0.3333, 0.6667, 0.4758], ["Ga", 0.3333, 0.1667, 0.4758], ["Ga", 0.5, 0.5, 0.4758], ["Ga", 0.6667, 0.8333, 0.4758], ["Ga", 0.5, 0.0, 0.4758], ["Ga", 0.6667, 0.3333, 0.4758], ["Ga", 0.8333, 0.6667, 0.4758], ["Ga", 0.8333, 0.1667, 0.4758], ["N", 0.1667, 0.6667, 0.4625], ["N", 0.3333, 1.0, 0.4625], ["N", 0.1667, 0.1667, 0.4625], ["N", 0.3333, 0.5, 0.4625], ["N", 0.5, 0.8333, 0.4625], ["N", 0.5, 0.3333, 0.4625], ["N", 0.6667, 0.6667, 0.4625], ["N", 0.8333, 1.0, 0.4625], ["N", 0.6667, 0.1667, 0.4625], ["N", 0.8333, 0.5, 0.4625], ["N", 0.0, 0.8333, 0.4625], ["N", 1.0, 0.3333, 0.4625], ["Ga", 0.1667, 0.6667, 0.4217], ["Ga", 0.3333, 1.0, 0.4217], ["Ga", 0.1667, 0.1667, 0.4217], ["Ga", 0.3333, 0.5, 0.4217], ["Ga", 0.5, 0.8333, 0.4217], ["Ga", 0.5, 0.3333, 0.4217], ["Ga", 0.6667, 0.6667, 0.4217], ["Ga", 0.8333, 1.0, 0.4217], ["Ga", 0.6667, 0.1667, 0.4217], ["Ga", 0.8333, 0.5, 0.4217], ["Ga", 0.0, 0.8333, 0.4217], ["Ga", 1.0, 0.3333, 0.4217], ["N", 0.0, 0.5, 0.4084], ["N", 0.1667, 0.8333, 0.4084], ["N", 0.0, 0.0, 0.4084], ["N", 0.1667, 0.3333, 0.4084], ["N", 0.3333, 0.6667, 0.4084], ["N", 0.3333, 0.1667, 0.4084], ["N", 0.5, 0.5, 0.4084], ["N", 0.6667, 0.8333, 0.4084], ["N", 0.5, 0.0, 0.4084], ["N", 0.6667, 0.3333, 0.4084], ["N", 0.8333, 0.6667, 0.4084], ["N", 0.8333, 0.1667, 0.4084], ["Ga", 0.0, 0.5, 0.3677], ["Ga", 0.1667, 0.8333, 0.3677], ["Ga", 0.0, 0.0, 0.3677], ["Ga", 0.1667, 0.3333, 0.3677], ["Ga", 0.3333, 0.6667, 0.3677], ["Ga", 0.3333, 0.1667, 0.3677], ["Ga", 0.5, 0.5, 0.3677], ["Ga", 0.6667, 0.8333, 0.3677], ["Ga", 0.5, 0.0, 0.3677], ["Ga", 0.6667, 0.3333, 0.3677], ["Ga", 0.8333, 0.6667, 0.3677], ["Ga", 0.8333, 0.1667, 0.3677], ["N", 0.1667, 0.6667, 0.3544], ["N", 0.3333, 1.0, 0.3544], ["N", 0.1667, 0.1667, 0.3544], ["N", 0.3333, 0.5, 0.3544], ["N", 0.5, 0.8333, 0.3544], ["N", 0.5, 0.3333, 0.3544], ["N", 0.6667, 0.6667, 0.3544], ["N", 0.8333, 1.0, 0.3544], ["N", 0.6667, 0.1667, 0.3544], ["N", 0.8333, 0.5, 0.3544], ["N", 0.0, 0.8333, 0.3544], ["N", 1.0, 0.3333, 0.3544], ["H", 0.3333, 1.0, 0.3331], ["H", 0.1667, 0.1667, 0.3331], ["H", 0.3333, 0.5, 0.3331], ["H", 0.5, 0.8333, 0.3331], ["H", 0.6667, 0.6667, 0.3331], ["H", 0.6667, 0.1667, 0.3331], ["H", 0.8333, 0.5, 0.3331], ["H", 0.0, 0.8333, 0.3331], ["H", 1.0, 0.3333, 0.3331], ["Ga", 0.0031, 0.5016, 0.0004], ["Ga", 0.1765, 0.8384, 0.0018], ["Ga", 0.0054, 0.0037, 0.0018], ["Ga", 0.1671, 0.3364, 0.9992], ["Ga", 0.3352, 0.6787, 0.9989], ["Ga", 0.3424, 0.1792, 0.0009], ["Ga", 0.5094, 0.5118, 0.0038], ["Ga", 0.6599, 0.8254, 0.0011], ["Ga", 0.5189, 0.0047, 0.9988], ["Ga", 0.6685, 0.3462, 0.9952], ["Ga", 0.8452, 0.6809, 0.9995], ["Ga", 0.8374, 0.1719, 0.0005], ["N", 0.1681, 0.6699, 0.0143], ["N", 0.3469, 0.0088, 0.0107], ["N", 0.1696, 0.1728, 0.0141], ["N", 0.3357, 0.5072, 0.0102], ["N", 0.502, 0.8352, 0.0148], ["N", 0.5058, 0.3434, 0.0143], ["N", 0.6772, 0.6698, 0.016], ["N", 0.8329, 0.9983, 0.0116], ["N", 0.674, 0.1805, 0.0124], ["N", 0.8378, 0.5087, 0.0116], ["N", 0.0135, 0.8428, 0.0148], ["N", 0.004, 0.3336, 0.0143], ["Ga", 0.1664, 0.6665, 0.0544], ["Ga", 0.336, 0.0014, 0.0534], ["Ga", 0.1671, 0.1678, 0.0544], ["Ga", 0.3328, 0.501, 0.0537], ["Ga", 0.5001, 0.8337, 0.0545], ["Ga", 0.5022, 0.3344, 0.0544], ["Ga", 0.6689, 0.6674, 0.0555], ["Ga", 0.8329, 0.9997, 0.0537], ["Ga", 0.6676, 0.1696, 0.0531], ["Ga", 0.8329, 0.5005, 0.0527], ["Ga", 0.0012, 0.8337, 0.0548], ["Ga", 0.0003, 0.3332, 0.0544], ["N", 0.0, 0.5, 0.0674], ["N", 0.1667, 0.8333, 0.0674], ["N", 0.0, 0.0, 0.0674], ["N", 0.1667, 0.3333, 0.0674], ["N", 0.3333, 0.6667, 0.0674], ["N", 0.3333, 0.1667, 0.0674], ["N", 0.5, 0.5, 0.0674], ["N", 0.6667, 0.8333, 0.0674], ["N", 0.5, 0.0, 0.0674], ["N", 0.6667, 0.3333, 0.0674], ["N", 0.8333, 0.6667, 0.0674], ["N", 0.8333, 0.1667, 0.0674], ["Ga", 0.0, 0.5, 0.1081], ["Ga", 0.1667, 0.8333, 0.1081], ["Ga", 0.0, 0.0, 0.1081], ["Ga", 0.1667, 0.3333, 0.1081], ["Ga", 0.3333, 0.6667, 0.1081], ["Ga", 0.3333, 0.1667, 0.1081], ["Ga", 0.5, 0.5, 0.1081], ["Ga", 0.6667, 0.8333, 0.1081], ["Ga", 0.5, 0.0, 0.1081], ["Ga", 0.6667, 0.3333, 0.1081], ["Ga", 0.8333, 0.6667, 0.1081], ["Ga", 0.8333, 0.1667, 0.1081], ["N", 0.1667, 0.6667, 0.1214], ["N", 0.3333, 1.0, 0.1214], ["N", 0.1667, 0.1667, 0.1214], ["N", 0.3333, 0.5, 0.1214], ["N", 0.5, 0.8333, 0.1214], ["N", 0.5, 0.3333, 0.1214], ["N", 0.6667, 0.6667, 0.1214], ["N", 0.8333, 1.0, 0.1214], ["N", 0.6667, 0.1667, 0.1214], ["N", 0.8333, 0.5, 0.1214], ["N", 0.0, 0.8333, 0.1214], ["N", 1.0, 0.3333, 0.1214], ["Ga", 0.1667, 0.6667, 0.1621], ["Ga", 0.3333, 1.0, 0.1621], ["Ga", 0.1667, 0.1667, 0.1621], ["Ga", 0.3333, 0.5, 0.1621], ["Ga", 0.5, 0.8333, 0.1621], ["Ga", 0.5, 0.3333, 0.1621], ["Ga", 0.6667, 0.6667, 0.1621], ["Ga", 0.8333, 1.0, 0.1621], ["Ga", 0.6667, 0.1667, 0.1621], ["Ga", 0.8333, 0.5, 0.1621], ["Ga", 0.0, 0.8333, 0.1621], ["Ga", 1.0, 0.3333, 0.1621], ["N", 0.0, 0.5, 0.1755], ["N", 0.1667, 0.8333, 0.1755], ["N", 0.0, 0.0, 0.1755], ["N", 0.1667, 0.3333, 0.1755], ["N", 0.3333, 0.6667, 0.1755], ["N", 0.3333, 0.1667, 0.1755], ["N", 0.5, 0.5, 0.1755], ["N", 0.6667, 0.8333, 0.1755], ["N", 0.5, 0.0, 0.1755], ["N", 0.6667, 0.3333, 0.1755], ["N", 0.8333, 0.6667, 0.1755], ["N", 0.8333, 0.1667, 0.1755], ["Ga", 0.0, 0.5, 0.2162], ["Ga", 0.1667, 0.8333, 0.2162], ["Ga", 0.0, 0.0, 0.2162], ["Ga", 0.1667, 0.3333, 0.2162], ["Ga", 0.3333, 0.6667, 0.2162], ["Ga", 0.3333, 0.1667, 0.2162], ["Ga", 0.5, 0.5, 0.2162], ["Ga", 0.6667, 0.8333, 0.2162], ["Ga", 0.5, 0.0, 0.2162], ["Ga", 0.6667, 0.3333, 0.2162], ["Ga", 0.8333, 0.6667, 0.2162], ["Ga", 0.8333, 0.1667, 0.2162], ["N", 0.1667, 0.6667, 0.2295], ["N", 0.3333, 1.0, 0.2295], ["N", 0.1667, 0.1667, 0.2295], ["N", 0.3333, 0.5, 0.2295], ["N", 0.5, 0.8333, 0.2295], ["N", 0.5, 0.3333, 0.2295], ["N", 0.6667, 0.6667, 0.2295], ["N", 0.8333, 1.0, 0.2295], ["N", 0.6667, 0.1667, 0.2295], ["N", 0.8333, 0.5, 0.2295], ["N", 0.0, 0.8333, 0.2295], ["N", 1.0, 0.3333, 0.2295], ["H", 0.3333, 1.0, 0.2507], ["H", 0.1667, 0.1667, 0.2507], ["H", 0.3333, 0.5, 0.2507], ["H", 0.5, 0.8333, 0.2507], ["H", 0.6667, 0.6667, 0.2507], ["H", 0.6667, 0.1667, 0.2507], ["H", 0.8333, 0.5, 0.2507], ["H", 0.0, 0.8333, 0.2507], ["H", 1.0, 0.3333, 0.2507], ["N", 0.5432, 0.0129, 0.8726], ["O", 0.1408, 0.3013, 0.9572], ["O", 0.2508, 0.5176, 0.8298], ["O", 0.271, 0.0056, 0.8823], ["O", 0.343, 0.8131, 0.7492], ["O", 0.0662, 0.1919, 0.7683], ["O", 0.5892, 0.627, 0.817], ["Al", 0.9437, 0.1068, 0.6381], ["Si", 0.5191, 0.9219, 0.8415], ["O", 0.7936, 0.0837, 0.7761], ["Si", 0.7303, 0.764, 0.9466], ["O", 0.4905, 0.1744, 0.9092], ["Al", 0.0003, 0.3444, 0.944], ["O", 0.298, 0.3173, 0.8165], ["N", 0.3527, 0.6793, 0.6227], ["N", 0.8353, 0.182, 0.6269], ["Al", 0.7345, 0.9582, 0.7501], ["O", 0.6876, 0.8183, 0.7739], ["O", 0.9084, 0.5768, 0.8777], ["Si", 0.3165, 0.1957, 0.802], ["Si", 0.2238, 0.645, 0.8384], ["Al", 0.199, 0.2153, 0.7455], ["Si", 0.2813, 0.7728, 0.6357], ["Si", 0.9811, 0.6531, 0.8039], ["O", 0.148, 0.7621, 0.6194], ["O", 0.9399, 0.9861, 0.827], ["O", 0.7832, 0.2881, 0.87], ["Si", 0.1877, 0.5813, 0.6841], ["O", 0.022, 0.8202, 0.849], ["O", 0.4092, 0.0221, 0.7153], ["O", 0.8143, 0.4089, 0.652], ["O", 0.4346, 0.7333, 0.7928], ["O", 0.3289, 0.079, 0.665], ["O", 0.9494, 0.9637, 0.6223], ["Si", 0.6159, 0.6963, 0.8487], ["Si", 0.031, 0.8729, 0.949], ["Al", 0.6383, 0.2445, 0.9295], ["Si", 0.963, 0.0905, 0.8536], ["Si", 0.8735, 0.0862, 0.6902], ["O", 0.7004, 0.6505, 0.9235], ["O", 0.376, 0.9159, 0.9214], ["O", 0.161, 0.6751, 0.9204], ["O", 0.9253, 0.5438, 0.7779], ["Al", 0.8008, 0.8225, 0.643], ["O", 0.9497, 0.3224, 0.8018], ["Si", 0.4659, 0.9701, 0.7407], ["Si", 0.8672, 0.3799, 0.7822], ["O", 0.463, 0.4324, 0.9135], ["Si", 0.9433, 0.2141, 0.7775], ["N", 0.8746, 0.7744, 0.9641], ["N", 0.9932, 0.4096, 0.908], ["O", 0.5935, 0.432, 0.6638], ["O", 0.0038, 0.8069, 0.796], ["Si", 0.393, 0.4893, 0.8921], ["Si", 0.3487, 0.6852, 0.7641], ["Al", 0.0924, 0.4551, 0.7383], ["O", 0.1897, 0.5619, 0.7651], ["O", 0.0759, 0.0327, 0.9622], ["O", 0.6007, 0.7167, 0.9683], ["O", 0.4631, 0.2056, 0.8104], ["Si", 0.1985, 0.1931, 0.949], ["N", 0.6363, 0.356, 0.9578], ["O", 0.1564, 0.5993, 0.869], ["O", 0.143, 0.4572, 0.6606], ["Si", 0.5575, 0.1493, 0.7959], ["O", 0.0499, 0.0501, 0.8751], ["Si", 0.5915, 0.7625, 0.8012], ["O", 0.7111, 0.4894, 0.6119], ["O", 0.3369, 0.7548, 0.9651], ["O", 0.3153, 0.2127, 0.769], ["Si", 0.442, 0.0975, 0.6425], ["O", 0.5998, 0.1624, 0.6532], ["Si", 0.493, 0.657, 0.6316], ["O", 0.8698, 0.1796, 0.9609], ["O", 0.0622, 0.2499, 0.8435], ["Si", 0.0421, 0.9196, 0.8216], ["Si", 0.7403, 0.5053, 0.6462], ["Si", 0.1483, 0.0268, 0.896], ["O", 0.0698, 0.5249, 0.7076], ["O", 0.3384, 0.2363, 0.9654], ["O", 0.215, 0.382, 0.7303], ["O", 0.6067, 0.001, 0.9658], ["O", 0.0494, 0.8899, 0.9159], ["O", 0.0371, 0.1859, 0.672], ["Si", 0.42, 0.0251, 0.8949], ["Si", 0.7693, 0.2386, 0.653], ["O", 0.5004, 0.6245, 0.8732], ["Si", 0.1676, 0.3274, 0.6565], ["O", 0.3281, 0.6014, 0.6987], ["O", 0.4941, 0.0735, 0.7668], ["O", 0.5169, 0.6277, 0.6641], ["O", 0.5991, 0.9581, 0.7323], ["Si", 0.3681, 0.5198, 0.7215], ["O", 0.8538, 0.582, 0.8262], ["O", 0.9279, 0.3312, 0.7532], ["O", 0.119, 0.6567, 0.8163], ["O", 0.3189, 0.3547, 0.6649], ["O", 0.2847, 0.5297, 0.9078], ["O", 0.4555, 0.5064, 0.6179], ["O", 0.8196, 0.6744, 0.6501], ["O", 0.2044, 0.1291, 0.716], ["O", 0.8218, 0.0722, 0.8681], ["Si", 0.1527, 0.552, 0.9008], ["O", 0.4368, 0.6241, 0.7469], ["O", 0.2025, 0.1611, 0.9169], ["O", 0.812, 0.1896, 0.6823], ["O", 0.1575, 0.8405, 0.96], ["O", 0.5649, 0.0388, 0.8168], ["O", 0.7319, 0.4084, 0.9102], ["O", 0.196, 0.0458, 0.8151], ["O", 0.4071, 0.9426, 0.6284], ["Al", 0.308, 0.078, 0.7008], ["O", 0.4708, 0.4707, 0.7079], ["Si", 0.7198, 0.1267, 0.8815], ["Si", 0.4783, 0.4718, 0.674], ["Al", 0.6245, 0.4697, 0.9279], ["Si", 0.881, 0.6684, 0.8552], ["O", 0.7552, 0.6994, 0.8613], ["N", 0.721, 0.1388, 0.9172], ["Si", 0.227, 0.3662, 0.8396], ["Si", 0.7322, 0.0474, 0.9438], ["O", 0.2301, 0.7267, 0.6677], ["O", 0.4439, 0.1873, 0.6155], ["O", 0.1233, 0.2634, 0.6244], ["O", 0.7678, 0.9234, 0.9366], ["O", 0.3545, 0.802, 0.8414], ["O", 0.8637, 0.0334, 0.721], ["N", 0.651, 0.7898, 0.6219], ["O", 0.7046, 0.2911, 0.7881], ["Si", 0.2648, 0.7933, 0.941], ["N", 0.6173, 0.8429, 0.8347], ["Si", 0.8607, 0.4229, 0.8909], ["O", 0.0318, 0.4817, 0.9648], ["O", 0.2984, 0.3712, 0.8693], ["O", 0.8283, 0.965, 0.666]]}, "structure_after_r2scan": {"lattice_angstrom": [[9.567, 5.524, 0.0], [-9.567, 5.524, 0.0], [0.0, 0.0, 48.054]], "sites_fractional": [["Ga", 0.0004, 0.4946, 0.5767], ["Ga", 0.1574, 0.8201, 0.5839], ["Ga", 0.99, 0.988, 0.5844], ["Ga", 0.163, 0.3236, 0.586], ["Ga", 0.3314, 0.66, 0.5839], ["Ga", 0.3387, 0.1638, 0.5838], ["Ga", 0.4932, 0.4969, 0.582], ["Ga", 0.6655, 0.8308, 0.5846], ["Ga", 0.4868, 0.9898, 0.5851], ["Ga", 0.6564, 0.3375, 0.585], ["Ga", 0.8145, 0.6423, 0.5829], ["Ga", 0.8229, 0.166, 0.5882], ["N", 0.1665, 0.6605, 0.5689], ["N", 0.3231, 0.9893, 0.5707], ["N", 0.1643, 0.1568, 0.5727], ["N", 0.3206, 0.4902, 0.5697], ["N", 0.4981, 0.8325, 0.5705], ["N", 0.4952, 0.3334, 0.5688], ["N", 0.6627, 0.6616, 0.569], ["N", 0.8299, 0.0023, 0.5713], ["N", 0.6552, 0.1647, 0.5738], ["N", 0.8331, 0.4898, 0.568], ["N", 0.9877, 0.8182, 0.5724], ["N", 0.9966, 0.3244, 0.5716], ["Ga", 0.1686, 0.6673, 0.5288], ["Ga", 0.3326, 0.9989, 0.53], ["Ga", 0.1669, 0.1656, 0.5308], ["Ga", 0.3311, 0.4987, 0.5298], ["Ga", 0.5005, 0.8339, 0.5302], ["Ga", 0.4998, 0.3339, 0.5292], ["Ga", 0.6661, 0.6666, 0.5293], ["Ga", 0.8322, 0.0004, 0.5308], ["Ga", 0.6653, 0.1665, 0.5313], ["Ga", 0.8324, 0.4991, 0.5282], ["Ga", 0.9981, 0.8313, 0.5305], ["Ga", 0.9999, 0.3299, 0.53], ["N", 0.0, 0.5, 0.5165], ["N", 0.1667, 0.8333, 0.5165], ["N", 0.0, 0.0, 0.5165], ["N", 0.1667, 0.3333, 0.5165], ["N", 0.3333, 0.6667, 0.5165], ["N", 0.3333, 0.1667, 0.5165], ["N", 0.5, 0.5, 0.5165], ["N", 0.6667, 0.8333, 0.5165], ["N", 0.5, 0.0, 0.5165], ["N", 0.6667, 0.3333, 0.5165], ["N", 0.8333, 0.6667, 0.5165], ["N", 0.8333, 0.1667, 0.5165], ["Ga", 0.0, 0.5, 0.4758], ["Ga", 0.1667, 0.8333, 0.4758], ["Ga", 0.0, 0.0, 0.4758], ["Ga", 0.1667, 0.3333, 0.4758], ["Ga", 0.3333, 0.6667, 0.4758], ["Ga", 0.3333, 0.1667, 0.4758], ["Ga", 0.5, 0.5, 0.4758], ["Ga", 0.6667, 0.8333, 0.4758], ["Ga", 0.5, 0.0, 0.4758], ["Ga", 0.6667, 0.3333, 0.4758], ["Ga", 0.8333, 0.6667, 0.4758], ["Ga", 0.8333, 0.1667, 0.4758], ["N", 0.1667, 0.6667, 0.4625], ["N", 0.3333, 1.0, 0.4625], ["N", 0.1667, 0.1667, 0.4625], ["N", 0.3333, 0.5, 0.4625], ["N", 0.5, 0.8333, 0.4625], ["N", 0.5, 0.3333, 0.4625], ["N", 0.6667, 0.6667, 0.4625], ["N", 0.8333, 1.0, 0.4625], ["N", 0.6667, 0.1667, 0.4625], ["N", 0.8333, 0.5, 0.4625], ["N", 0.0, 0.8333, 0.4625], ["N", 1.0, 0.3333, 0.4625], ["Ga", 0.1667, 0.6667, 0.4217], ["Ga", 0.3333, 1.0, 0.4217], ["Ga", 0.1667, 0.1667, 0.4217], ["Ga", 0.3333, 0.5, 0.4217], ["Ga", 0.5, 0.8333, 0.4217], ["Ga", 0.5, 0.3333, 0.4217], ["Ga", 0.6667, 0.6667, 0.4217], ["Ga", 0.8333, 1.0, 0.4217], ["Ga", 0.6667, 0.1667, 0.4217], ["Ga", 0.8333, 0.5, 0.4217], ["Ga", 0.0, 0.8333, 0.4217], ["Ga", 1.0, 0.3333, 0.4217], ["N", 0.0, 0.5, 0.4084], ["N", 0.1667, 0.8333, 0.4084], ["N", 0.0, 0.0, 0.4084], ["N", 0.1667, 0.3333, 0.4084], ["N", 0.3333, 0.6667, 0.4084], ["N", 0.3333, 0.1667, 0.4084], ["N", 0.5, 0.5, 0.4084], ["N", 0.6667, 0.8333, 0.4084], ["N", 0.5, 0.0, 0.4084], ["N", 0.6667, 0.3333, 0.4084], ["N", 0.8333, 0.6667, 0.4084], ["N", 0.8333, 0.1667, 0.4084], ["Ga", 0.0, 0.5, 0.3677], ["Ga", 0.1667, 0.8333, 0.3677], ["Ga", 0.0, 0.0, 0.3677], ["Ga", 0.1667, 0.3333, 0.3677], ["Ga", 0.3333, 0.6667, 0.3677], ["Ga", 0.3333, 0.1667, 0.3677], ["Ga", 0.5, 0.5, 0.3677], ["Ga", 0.6667, 0.8333, 0.3677], ["Ga", 0.5, 0.0, 0.3677], ["Ga", 0.6667, 0.3333, 0.3677], ["Ga", 0.8333, 0.6667, 0.3677], ["Ga", 0.8333, 0.1667, 0.3677], ["N", 0.1667, 0.6667, 0.3544], ["N", 0.3333, 1.0, 0.3544], ["N", 0.1667, 0.1667, 0.3544], ["N", 0.3333, 0.5, 0.3544], ["N", 0.5, 0.8333, 0.3544], ["N", 0.5, 0.3333, 0.3544], ["N", 0.6667, 0.6667, 0.3544], ["N", 0.8333, 1.0, 0.3544], ["N", 0.6667, 0.1667, 0.3544], ["N", 0.8333, 0.5, 0.3544], ["N", 0.0, 0.8333, 0.3544], ["N", 1.0, 0.3333, 0.3544], ["H", 0.3333, 1.0, 0.3331], ["H", 0.1667, 0.1667, 0.3331], ["H", 0.3333, 0.5, 0.3331], ["H", 0.5, 0.8333, 0.3331], ["H", 0.6667, 0.6667, 0.3331], ["H", 0.6667, 0.1667, 0.3331], ["H", 0.8333, 0.5, 0.3331], ["H", 0.0, 0.8333, 0.3331], ["H", 1.0, 0.3333, 0.3331], ["Ga", 0.0027, 0.5018, 0.0004], ["Ga", 0.1761, 0.839, 0.0014], ["Ga", 0.0055, 0.0047, 0.0016], ["Ga", 0.1659, 0.3374, 0.9988], ["Ga", 0.3342, 0.6798, 0.9988], ["Ga", 0.3421, 0.1802, 0.0007], ["Ga", 0.5095, 0.5131, 0.0029], ["Ga", 0.6595, 0.8265, 0.0007], ["Ga", 0.5178, 0.0042, 0.9987], ["Ga", 0.6669, 0.346, 0.9948], ["Ga", 0.8443, 0.6818, 0.9993], ["Ga", 0.8361, 0.1718, 0.0001], ["N", 0.1675, 0.6709, 0.0143], ["N", 0.3463, 0.0094, 0.0107], ["N", 0.1694, 0.174, 0.014], ["N", 0.3355, 0.5083, 0.01], ["N", 0.5017, 0.8351, 0.0149], ["N", 0.5048, 0.3444, 0.0142], ["N", 0.6769, 0.6707, 0.0158], ["N", 0.8329, 0.9989, 0.0116], ["N", 0.6735, 0.1803, 0.0124], ["N", 0.8376, 0.5093, 0.0115], ["N", 0.0136, 0.8438, 0.0146], ["N", 0.0028, 0.3331, 0.0143], ["Ga", 0.1663, 0.6668, 0.0542], ["Ga", 0.336, 0.0015, 0.0531], ["Ga", 0.167, 0.1681, 0.0541], ["Ga", 0.3328, 0.501, 0.0533], ["Ga", 0.5, 0.8337, 0.0544], ["Ga", 0.502, 0.3348, 0.0541], ["Ga", 0.6688, 0.6673, 0.0552], ["Ga", 0.8328, 0.9998, 0.0534], ["Ga", 0.6677, 0.1697, 0.0529], ["Ga", 0.8329, 0.5007, 0.0525], ["Ga", 0.0013, 0.8338, 0.0545], ["Ga", 0.0002, 0.333, 0.0542], ["N", 0.0, 0.5, 0.0674], ["N", 0.1667, 0.8333, 0.0674], ["N", 0.0, 0.0, 0.0674], ["N", 0.1667, 0.3333, 0.0674], ["N", 0.3333, 0.6667, 0.0674], ["N", 0.3333, 0.1667, 0.0674], ["N", 0.5, 0.5, 0.0674], ["N", 0.6667, 0.8333, 0.0674], ["N", 0.5, 0.0, 0.0674], ["N", 0.6667, 0.3333, 0.0674], ["N", 0.8333, 0.6667, 0.0674], ["N", 0.8333, 0.1667, 0.0674], ["Ga", 0.0, 0.5, 0.1081], ["Ga", 0.1667, 0.8333, 0.1081], ["Ga", 0.0, 0.0, 0.1081], ["Ga", 0.1667, 0.3333, 0.1081], ["Ga", 0.3333, 0.6667, 0.1081], ["Ga", 0.3333, 0.1667, 0.1081], ["Ga", 0.5, 0.5, 0.1081], ["Ga", 0.6667, 0.8333, 0.1081], ["Ga", 0.5, 0.0, 0.1081], ["Ga", 0.6667, 0.3333, 0.1081], ["Ga", 0.8333, 0.6667, 0.1081], ["Ga", 0.8333, 0.1667, 0.1081], ["N", 0.1667, 0.6667, 0.1214], ["N", 0.3333, 1.0, 0.1214], ["N", 0.1667, 0.1667, 0.1214], ["N", 0.3333, 0.5, 0.1214], ["N", 0.5, 0.8333, 0.1214], ["N", 0.5, 0.3333, 0.1214], ["N", 0.6667, 0.6667, 0.1214], ["N", 0.8333, 1.0, 0.1214], ["N", 0.6667, 0.1667, 0.1214], ["N", 0.8333, 0.5, 0.1214], ["N", 0.0, 0.8333, 0.1214], ["N", 1.0, 0.3333, 0.1214], ["Ga", 0.1667, 0.6667, 0.1621], ["Ga", 0.3333, 1.0, 0.1621], ["Ga", 0.1667, 0.1667, 0.1621], ["Ga", 0.3333, 0.5, 0.1621], ["Ga", 0.5, 0.8333, 0.1621], ["Ga", 0.5, 0.3333, 0.1621], ["Ga", 0.6667, 0.6667, 0.1621], ["Ga", 0.8333, 1.0, 0.1621], ["Ga", 0.6667, 0.1667, 0.1621], ["Ga", 0.8333, 0.5, 0.1621], ["Ga", 0.0, 0.8333, 0.1621], ["Ga", 1.0, 0.3333, 0.1621], ["N", 0.0, 0.5, 0.1755], ["N", 0.1667, 0.8333, 0.1755], ["N", 0.0, 0.0, 0.1755], ["N", 0.1667, 0.3333, 0.1755], ["N", 0.3333, 0.6667, 0.1755], ["N", 0.3333, 0.1667, 0.1755], ["N", 0.5, 0.5, 0.1755], ["N", 0.6667, 0.8333, 0.1755], ["N", 0.5, 0.0, 0.1755], ["N", 0.6667, 0.3333, 0.1755], ["N", 0.8333, 0.6667, 0.1755], ["N", 0.8333, 0.1667, 0.1755], ["Ga", 0.0, 0.5, 0.2162], ["Ga", 0.1667, 0.8333, 0.2162], ["Ga", 0.0, 0.0, 0.2162], ["Ga", 0.1667, 0.3333, 0.2162], ["Ga", 0.3333, 0.6667, 0.2162], ["Ga", 0.3333, 0.1667, 0.2162], ["Ga", 0.5, 0.5, 0.2162], ["Ga", 0.6667, 0.8333, 0.2162], ["Ga", 0.5, 0.0, 0.2162], ["Ga", 0.6667, 0.3333, 0.2162], ["Ga", 0.8333, 0.6667, 0.2162], ["Ga", 0.8333, 0.1667, 0.2162], ["N", 0.1667, 0.6667, 0.2295], ["N", 0.3333, 1.0, 0.2295], ["N", 0.1667, 0.1667, 0.2295], ["N", 0.3333, 0.5, 0.2295], ["N", 0.5, 0.8333, 0.2295], ["N", 0.5, 0.3333, 0.2295], ["N", 0.6667, 0.6667, 0.2295], ["N", 0.8333, 1.0, 0.2295], ["N", 0.6667, 0.1667, 0.2295], ["N", 0.8333, 0.5, 0.2295], ["N", 0.0, 0.8333, 0.2295], ["N", 1.0, 0.3333, 0.2295], ["H", 0.3333, 1.0, 0.2507], ["H", 0.1667, 0.1667, 0.2507], ["H", 0.3333, 0.5, 0.2507], ["H", 0.5, 0.8333, 0.2507], ["H", 0.6667, 0.6667, 0.2507], ["H", 0.6667, 0.1667, 0.2507], ["H", 0.8333, 0.5, 0.2507], ["H", 0.0, 0.8333, 0.2507], ["H", 1.0, 0.3333, 0.2507], ["N", 0.5397, 0.0146, 0.8725], ["O", 0.1409, 0.3023, 0.9572], ["O", 0.2469, 0.5194, 0.83], ["O", 0.2687, 0.009, 0.882], ["O", 0.3341, 0.7987, 0.7493], ["O", 0.0594, 0.1956, 0.767], ["O", 0.5881, 0.628, 0.8176], ["Al", 0.9457, 0.1107, 0.6385], ["Si", 0.5157, 0.9243, 0.8412], ["O", 0.7854, 0.0821, 0.7751], ["Si", 0.7283, 0.7647, 0.9463], ["O", 0.4897, 0.1786, 0.9089], ["Al", 0.0011, 0.3477, 0.9435], ["O", 0.2955, 0.3195, 0.8158], ["N", 0.3561, 0.6809, 0.6229], ["N", 0.835, 0.1835, 0.6271], ["Al", 0.7259, 0.9537, 0.7499], ["O", 0.6823, 0.8169, 0.7741], ["O", 0.9071, 0.5799, 0.8776], ["Si", 0.3103, 0.1958, 0.8012], ["Si", 0.2204, 0.6475, 0.8382], ["Al", 0.1908, 0.2124, 0.7445], ["Si", 0.2875, 0.7764, 0.636], ["Si", 0.9745, 0.6517, 0.8039], ["O", 0.1546, 0.7674, 0.6199], ["O", 0.9334, 0.9852, 0.8268], ["O", 0.7798, 0.2898, 0.87], ["Si", 0.1961, 0.5879, 0.6849], ["O", 0.0189, 0.8225, 0.8489], ["O", 0.392, 0.0065, 0.7158], ["O", 0.8168, 0.4113, 0.6524], ["O", 0.4295, 0.7291, 0.7935], ["O", 0.3274, 0.0742, 0.6653], ["O", 0.9522, 0.968, 0.6225], ["Si", 0.6132, 0.6983, 0.8491], ["Si", 0.0282, 0.875, 0.9485], ["Al", 0.6375, 0.2472, 0.9292], ["Si", 0.9589, 0.092, 0.8529], ["Si", 0.8727, 0.0874, 0.6905], ["O", 0.6978, 0.6506, 0.9235], ["O", 0.3737, 0.9226, 0.9216], ["O", 0.1616, 0.6772, 0.9208], ["O", 0.9175, 0.5435, 0.7777], ["Al", 0.8046, 0.8257, 0.6432], ["O", 0.9374, 0.3199, 0.8006], ["Si", 0.4535, 0.9567, 0.7408], ["Si", 0.8572, 0.3788, 0.7807], ["O", 0.4586, 0.4323, 0.9135], ["Si", 0.9339, 0.2137, 0.7762], ["N", 0.8728, 0.7768, 0.964], ["N", 0.9912, 0.4135, 0.908], ["O", 0.5958, 0.4335, 0.6641], ["O", 0.9986, 0.806, 0.796], ["Si", 0.3893, 0.4892, 0.8918], ["Si", 0.3421, 0.6741, 0.7652], ["Al", 0.0898, 0.4527, 0.7383], ["O", 0.1836, 0.5492, 0.7663], ["O", 0.0744, 0.0344, 0.962], ["O", 0.5991, 0.7156, 0.9683], ["O", 0.4562, 0.2035, 0.8091], ["Si", 0.1976, 0.1942, 0.9486], ["N", 0.6352, 0.3572, 0.9578], ["O", 0.1572, 0.6059, 0.8692], ["O", 0.1502, 0.4633, 0.6613], ["Si", 0.5495, 0.1457, 0.7949], ["O", 0.0461, 0.0528, 0.8748], ["Si", 0.5876, 0.7615, 0.8017], ["O", 0.7127, 0.4883, 0.6122], ["O", 0.3368, 0.7656, 0.9659], ["O", 0.3061, 0.2105, 0.7681], ["Si", 0.4427, 0.0987, 0.6428], ["O", 0.6005, 0.1671, 0.6535], ["Si", 0.4964, 0.658, 0.6319], ["O", 0.8696, 0.1829, 0.9606], ["O", 0.0589, 0.2511, 0.8426], ["Si", 0.0368, 0.9199, 0.8213], ["Si", 0.7417, 0.5066, 0.6465], ["Si", 0.1453, 0.0295, 0.8953], ["O", 0.0772, 0.5334, 0.7081], ["O", 0.3361, 0.2336, 0.9651], ["O", 0.2104, 0.3794, 0.7286], ["O", 0.6114, 0.9999, 0.9668], ["O", 0.0471, 0.8931, 0.9155], ["O", 0.0373, 0.1903, 0.6723], ["Si", 0.4182, 0.0294, 0.8945], ["Si", 0.7697, 0.2409, 0.6533], ["O", 0.4976, 0.626, 0.8735], ["Si", 0.1699, 0.3306, 0.6571], ["O", 0.3361, 0.607, 0.6994], ["O", 0.4807, 0.0601, 0.7668], ["O", 0.5196, 0.6279, 0.6642], ["O", 0.5891, 0.9494, 0.7318], ["Si", 0.3672, 0.5169, 0.7219], ["O", 0.8479, 0.5832, 0.8263], ["O", 0.9201, 0.3314, 0.7518], ["O", 0.1118, 0.6546, 0.8165], ["O", 0.3205, 0.3543, 0.665], ["O", 0.2811, 0.5288, 0.9079], ["O", 0.4588, 0.5077, 0.6181], ["O", 0.8215, 0.6762, 0.6499], ["O", 0.1955, 0.1238, 0.7151], ["O", 0.8192, 0.0747, 0.868], ["Si", 0.1514, 0.5546, 0.9006], ["O", 0.4312, 0.6123, 0.7485], ["O", 0.1999, 0.1631, 0.9165], ["O", 0.8114, 0.1906, 0.6824], ["O", 0.1543, 0.8426, 0.9599], ["O", 0.5639, 0.0425, 0.8167], ["O", 0.7298, 0.4111, 0.9099], ["O", 0.1897, 0.0476, 0.8147], ["O", 0.4142, 0.946, 0.6284], ["Al", 0.2989, 0.0698, 0.7009], ["O", 0.4711, 0.4694, 0.7082], ["Si", 0.7163, 0.1282, 0.8812], ["Si", 0.4795, 0.4717, 0.6744], ["Al", 0.6213, 0.4698, 0.9275], ["Si", 0.8776, 0.6708, 0.8552], ["O", 0.753, 0.7029, 0.8619], ["N", 0.7174, 0.1389, 0.9171], ["Si", 0.2239, 0.3675, 0.839], ["Si", 0.7323, 0.0495, 0.9435], ["O", 0.2399, 0.7333, 0.6682], ["O", 0.4411, 0.187, 0.6159], ["O", 0.1237, 0.2677, 0.6249], ["O", 0.7674, 0.9247, 0.9366], ["O", 0.3505, 0.8054, 0.8406], ["O", 0.8586, 0.032, 0.721], ["N", 0.6541, 0.7917, 0.6221], ["O", 0.6936, 0.2878, 0.7854], ["Si", 0.2639, 0.7983, 0.9409], ["N", 0.6123, 0.8432, 0.835], ["Si", 0.8584, 0.4258, 0.8907], ["O", 0.0399, 0.4838, 0.9653], ["O", 0.2951, 0.3721, 0.8688], ["O", 0.8311, 0.9679, 0.666]]}, "definitions": "The barrier for holes is the channel's valence edge less the insulator's, and that for electrons is the insulator's conduction edge less the channel's. By our own rule, the glass's valence edge passes over one filled level for every 20 anions, which in oxides usually puts it 0.2 to 0.7 eV under the highest, and with nitrogen can put it further. Its conduction edge passes over up to as many empty levels that are spread over fewer than ten atoms.", "run_times": ["r²SCAN and HSE06 on the channel's crystal (4 atoms): 11 s on 16 vCPUs (Intel Xeon).", "melt, quench and vibrations of the glass with PET-MAD, 6 runs (118 atoms): 1,769 to 3,896 s each on 4 vCPUs (AMD EPYC).", "r²SCAN relaxation of the glass in the DFT code, 6 runs (118 atoms): 90 to 330 s each on 16 vCPUs (AMD EPYC, Intel Xeon).", "levels of the glass in the DFT code, once with HSE06 and twice with dielectric-dependent PBE0, 6 runs (118 atoms): 316 to 517 s each on 16 vCPUs (AMD EPYC, Intel Xeon).", "melt and quench of the insulator on the channel with PET-MAD, 10 runs (303 atoms): 811 to 2,519 s each on 16 vCPUs (AMD EPYC, Intel Xeon).", "r²SCAN relaxation of the stack in the DFT code, 10 runs (393 atoms): 406 to 1,847 s each on 16 vCPUs (AMD EPYC, Intel Xeon)."]}